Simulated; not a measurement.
{"formula": "SrIr6Si4", "space_group": "P-6m2", "property": "plasma frequency and Fermi velocity", "method": {"name": "r²SCAN", "program": "The DFT code and BoltzTraP2 26.3.1", "known_error": "In our tests on 28 metals, its plasma frequencies missed the measured ones by 13% in the median and were mostly too high, most of all in the magnets Fe and FeSn, at 1.7 and 2.6 times the measured."}, "notes": ["BoltzTraP2 interpolated the bands from 126 irreducible k-points. The sums over the Fermi surface are at 300 K, without spin–orbit coupling. The plasma frequency is Drude's, unscreened. All electrons are taken to have one mean free path λ, which isn't calculated. Correlations that make electrons heavier are left out."], "values": {"plasma_frequency_eV": 3.31, "rms_fermi_velocity_1e5_m_per_s": 4.77, "resistivity_times_mean_free_path_1e-16_ohm_m2": 22.9, "lowest_plasma_frequency_eV": 3.15, "highest_plasma_frequency_eV": 3.61, "resistivity_times_mean_free_path_along_best_axis_1e-16_ohm_m2": 20.3, "resistivity_times_mean_free_path_along_worst_axis_1e-16_ohm_m2": 24.5}, "structure": {"cell": {"a": 7.031, "c": 3.838}, "sites": [["Sr", "1a", 0, 0, 0], ["Ir", "3j", 0.5328, 0.4672, 0], ["Ir", "3k", 0.2007, 0.7993, 0.5], ["Si", "1c", "1/3", "2/3", 0], ["Si", "3k", 0.8013, 0.1987, 0.5]], "relaxed_in": "r²SCAN", "starting_structure": "a calculated one from the Alexandria database"}, "ground_state": {"method": "r²SCAN", "program": "dft", "energy_above_hull_meV_per_atom": 2, "magnetic_order": "none"}, "notes_on_the_results": {"notes": ["The plasma frequency is 3.15 eV in the ab plane and 3.61 along c, with a root mean square of 3.31. On their own k-mesh, these sums have 0.28 states per eV and atom at the Fermi level.", "The resistivity times λ is 24.5 × 10⁻¹⁶ Ω m² in the ab plane and 20.3 along c, with a harmonic mean of 22.9."]}, "run_times": {"this_property": ["r²SCAN single point with band energies (11 atoms, 360 k-points, bands at 56 k-points): 29 s on 4 vCPUs (AMD EPYC).", "r²SCAN single point with band energies, 2 runs (11 atoms, 360 k-points): 11 s (bands at 126 k-points) and 19 s (bands at 320 k-points) on 16 vCPUs (AMD EPYC).", "BoltzTraP2, band interpolation and Boltzmann transport, 2 runs (11 atoms): 4 s (4 bands, 126 irreducible k-points) and 5 s (6 bands, 56 irreducible k-points) on 4 vCPUs (AMD EPYC).", "Together these used 11 vCPU-minutes."]}}